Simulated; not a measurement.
{"formula": "NH4Cl", "space_group": "P-43m", "property": "relaxed structure and ground state", "method": {"name": "vdW-DF2", "program": "VASP 6.6.1", "in_general": "The crystal is relaxed with density functional theory in VASP, a plane-wave PAW code, using vdW-DF2, a nonlocal van der Waals functional, with spin. DFT starts from a learned potential's guess (PET-MAD or PET-OMat) where that lies near the starting structure, and from the starting structure too where the guess goes far. A few collinear magnetic orders are tried wherever a moment survives, and the relaxation keeps the starting symmetry unless such an order lowers it. All this is at 0 K, for perfectly ordered crystals, without zero-point energy, spin–orbit coupling or a Hubbard U. VASP gives the energies, forces and stresses, and our own optimiser moves the atoms and the cell, with the stress corrected for the finite cutoff.", "caveats": ["At room temperature it is cubic, with its NH₄ ions in two orientations at random. This is the cubic form that it takes when cold, in which they all have the same."]}, "values": {"volume_Å3_per_atom": 9.99, "density_g_per_cm3": 1.48, "formation_energy_eV_per_atom": -0.549, "band_gap_eV": 4.61, "least_direct_gap_eV": 4.63, "magnetic_order": "none"}, "structure": {"cell": {"a": 3.913}, "sites": [["N", "1a", 0, 0, 0], ["H", "4e", 0.1529, 0.1529, 0.1529], ["Cl", "1b", 0.5, 0.5, 0.5]], "relaxed_in": "vdW-DF2", "starting_structure": "a calculated one from the Materials Project", "before_relaxation": {"space_group": "P-43m", "cell": {"a": 3.809}, "sites": [["N", "1a", 0, 0, 0], ["H", "4e", 0.1567, 0.1567, 0.1567], ["Cl", "1b", 0.5, 0.5, 0.5]]}}, "notes_on_the_results": {"notes": ["Relaxed NH₄Cl: space group P-43m, 6 atoms in the primitive cell, 9.99 Å³ per atom, 1.48 g/cm³", "Neighbours: N has 4 H at 1.04 Å. H has 1 N at 1.04 Å, and faces 1 Cl at 2.35 Å (N–H···Cl 180°). Cl has 4 H at 2.35 Å.", "The strongest bonds, judged by their lengths, form separate NH₄ groups and single Cl atoms, and the shortest contact between those is H–Cl at 2.35 Å. Between atoms other than H it is N–Cl at 3.39 Å.", "Formation energy: −0.549 eV per atom, from N₂ molecules, H₂ molecules and Cl₂ molecules.", "Magnetism: no moments survive from a start with parallel spins.", "Band gap (vdW-DF2): 4.61 eV, indirect, from M to Γ. The least direct gap is 4.63 eV, at Γ."]}, "run_times": {"this_calculation": ["VASP, vdW-DF2 single point (6 atoms, 5×5×5 k-mesh, spin-polarised, light settings): 8 s on 16 vCPUs (AMD EPYC).", "The learned potential PET-OMat, finite-difference Hessian to precondition DFT's relaxation, 2 runs (6 atoms): 6 s each on 4 vCPUs (Intel Xeon).", "VASP, vdW-DF2 relaxation, 2 runs (6 atoms): 20 s (5×5×5 k-mesh, 4 steps) and 21 s (500 k-points, 3 steps) on 16 vCPUs (AMD EPYC).", "VASP, vdW-DF2 single point with band energies (6 atoms, 128 k-points, bands at 50 k-points): 15 s on 16 vCPUs (AMD EPYC).", "Together these used 18 vCPU-minutes."]}}